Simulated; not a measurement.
{"formula": "IrSbS", "space_group": "P2_13", "property": "barrier to an ion's migration", "of": {"ion": "S", "charge": -2, "mechanism": "vacancy", "path": "the easiest"}, "method": {"name": "HSE06 in a supercell, on paths from nudged elastic bands in the learned potential PET-MAD", "program": "The DFT code, with UPET 0.3.1 and ASE 3.30 for the paths", "known_error": ""}, "notes": ["The barrier is the least energy, above the lowest form of one isolated vacancy, at which the hops that were found join into an endless path. The energy to make the vacancy, its binding to other defects, and zero-point motion are left out.", "The potential's own figures and the size corrections come from structures that the learned potential PET-MAD relaxed and DFT didn't. The potential was trained on r²SCAN, and has no notion of charge.", "Each energy has its own size correction, for the strain between the defect and its periodic copies, which the potential finds in a cell of 192 atoms. By a sum over point charges, the charge's interaction with its copies makes the barrier too high by about 0.9 eV divided by the static permittivity, which wasn't calculated.", "HSE06 samples the supercell's whole zone with one special k-point.", "The search follows a limited number of forms and hops, and can miss a lower path.", "Fixed settings of the search for hops, unless a run says otherwise: BFGS relaxes the defect's forms to 0.015 eV/Å or for 150 steps, whichever comes first. Each hop is first relaxed halfway along, in up to 5 of the roomiest ways past the atoms in between. Only hops that may bear on a barrier, and a few more, get a band, by one of those ways. Another way gets one only if its middle lies below that band's top, so a lower way can be missed. A band starts with 5 to 9 images between its ends, and has springs of 1 eV/Å² and the improved tangent. FIRE moves it to 0.3 eV/Å or for 25 steps, and then, with its top image climbing and looser limits for the others, to 0.04 eV/Å or for 80 steps. A band that passes a resting place is split there. A top image that hasn't settled is then moved on its own, by BFGS. A hop is given up if its ends relax to other places, if over 0.12 eV/Å is left on its top image, or if an atom jumps over 2.2 Å between images. In a larger cell BFGS relaxes each form and saddle to 0.01 eV/Å or for 110 steps, with a saddle kept from moving along its unstable mode, or along its band if none is found. It counts as lost there if its fastest atom's distance to one of its 4 nearest neighbours changes by over 0.3 Å. Any band still running 120 minutes into the search is stopped, and so is any relaxation at 180 minutes.", "Fixed settings of the denser bands in PET-MAD: up to 12 hops that still have no saddle, and may decide the easiest path or the barrier that was asked for, get such bands from two starts, and keep the lower. Those have 7 to 35 images between their ends, whatever number the run has set, and springs of 5 eV/Å². FIRE moves them whole for up to 250 steps, and only then do their top images climb, by BFGS. They are given up 220 minutes into the search, and in this potential the search's other two limits on time are 180 minutes longer than usual.", "Fixed settings of DFT's correction of a hop: it takes up to 10 quasi-Newton steps, which start from the potential's force constants and move no atom over 0.2 Å. They end once the next is predicted to change the energy by under 0.02 eV, or 0.06 after the last that is allowed, and that change is added. A saddle whose first forces reach 0.15 eV/Å (rms) is also tested by a step off it, if any step is left. HSE06 takes its own such steps after the semilocal functional's, from that one's geometry and force constants wherever it has settled the cell.", "The values leave out spin–orbit coupling.", "The remaining notes are on the crystal's structure and ground state.", "The gap in r²SCAN is typically 20 to 30% too narrow, by our tests.", "With spin–orbit coupling a gap in r²SCAN is usually too narrow, so it needn't be nearer the real one than the gap without."], "caution": "Some of these results are doubtful; see the notes after them.", "values": {"barrier_eV": 3.47, "path_crosses_the_crystal": "in all three directions", "hops_calculated_in_DFT": [{"between": "two S sites", "length_Å": 3.72, "direction": "along ⟨211⟩", "saddle_above_the_lowest_form_eV": 3.47}], "neighbours_of_the_moving_ion": {"at_the_limiting_saddle": "1 Ir at 2.18 Å and 2 Sb at 2.47 to 2.55 Å", "nearest_other_atom_there": "Ir at 2.55 Å", "nearest_Ir_there_had_they_not_moved": "1.96 Å", "nearest_Ir_when_it_is_on_its_lattice_site": "3 at 2.47 Å"}, "size_correction_in_the_barrier_eV": -0.03, "by_the_learned_potential_alone": {"barrier_eV": 3.57, "energies_along_the_limiting_hop_without_size_correction_eV": [0.0, 0.78, 2.83, 3.6, 3.51, 3.08, 1.96, 0.67, 0.0], "limiting_hop_bows_by_Å": 0.5}}, "structure": {"cell": {"a": 6.073}, "sites": [["Ir", "4a", 0.0119, 0.0119, 0.0119], ["Sb", "4a", 0.3779, 0.3779, 0.3779], ["S", "4a", 0.6164, 0.6164, 0.6164]], "relaxed_in": "r²SCAN", "starting_structure": "a calculated one from the Materials Project"}, "ground_state": {"method": "r²SCAN", "program": "dft", "energy_above_hull_meV_per_atom": 0, "magnetic_order": "none"}, "notes_on_the_results": {"notes": ["The supercell has 48 atoms and repeats every 10.5 Å, with the crystal's lattice held. The vacancy is made by removing S²⁻, against a uniform background charge, so no polaron goes with it. The lattice is r²SCAN's, and HSE06's own could give another barrier. The potential has no notion of charge, so its own energies may be those of another charge.", "For comparison, r²SCAN by the DFT code puts the limiting saddle 3.41 eV above the same form of the vacancy, with the same correction for the cell's size, where HSE06 has 3.47.", "On the vacancy as r²SCAN had relaxed it, HSE06 found forces of 0.11 eV/Å (rms), and took 1 step, which moved atoms by up to 0.02 Å. On the saddle as r²SCAN had relaxed it, HSE06 found forces of 0.14 eV/Å (rms), and took 1 step, which moved atoms by up to 0.07 Å.", "The potential's own barrier is rough, as any over 3 eV is, since a potential learns few cells that are so squeezed.", "In the supercell the potential has 3.60 eV for the saddle that limits its own easiest path, and on the same structures, with no atom moved, a second potential, PET-OMat, has 3.52 eV."]}, "run_times": {"this_property": ["HSE06 single point, 5 runs: from 14 s (12 atoms, 3×3×3 k-mesh) to 44 s (47 atoms, 1 k-point, charged cell) on 16 vCPUs (AMD EPYC), summing to 2.9 min.", "r²SCAN single point, 11 runs: from 8 s (12 atoms, 3×3×3 k-mesh) to 21 s (47 atoms, 1 k-point, charged cell) on 4 vCPUs (AMD EPYC), summing to 3.3 min.", "The learned potential PET-MAD, relaxations and nudged elastic bands for a vacancy's hops, then single points of the smaller cell in PET-OMat (47 atoms, at least 1 path, minima and saddles relaxed again with 191 atoms): 82 s on 16 vCPUs (AMD EPYC).", "The learned potential PET-MAD, finite-difference Hessian to precondition DFT's steps, 2 runs (47 atoms): 33 s each on 4 vCPUs (AMD EPYC).", "Together these used 86 vCPU-minutes."]}}